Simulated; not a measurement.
{"formula": "CaY2HfN4", "space_group": "P2/m", "property": "optical response and colour of a metal", "method": {"name": "r²SCAN", "program": "dft", "known_error": "In our tests on 21 metals, its reflectance near 633 nm missed the measured one by 4 percentage points in the median, but by 19 to 28 in copper, TiN and AuAl₂, and in an earlier test by 38 in VN."}, "notes": ["The spectrum is that of independent particles, without local fields or spin–orbit coupling. The free electrons' damping isn't calculated, but taken as 0.1 eV. The transitions between bands are smeared by 0.1 eV, and their lifetimes, which would smooth peaks and dips, are left out.", "A reflectance is a flat surface's at normal incidence, and the colour is that of its mirror reflection in daylight. They and ε are means over polarisations. The film is free-standing and has that mean ε, and the sunlight is AM1.5G. The sphere is far smaller than the wavelength, and a value for a range is a mean over photon energy."], "caution": "The crystal's structure or ground state is in some doubt; see the notes after the results.", "values": {"unscreened_plasma_energy_of_free_electrons_eV": null, "polarisation_of_plasmon_and_onset": "none, as they are those of the mean ε", "lowest_plasmon_eV": null, "interband_onset_eV": 0.92, "reflectance_percent": {"450 nm": 25, "550 nm": 27, "633 nm": 29, "650 nm": 29}, "permittivity_at_633_nm": {"ε1": 7.7, "ε2": 5.8}, "interband_ε2": {"0.5 eV": 0.5, "0.75 eV": 0.37, "1 eV": 1.6, "1.25 eV": 4.6, "1.5 eV": 6.0, "2 eV": 5.7, "3 eV": 4.8, "5 eV": 4.2}, "colour_CIELAB": {"L*": 59, "a*": 1, "b*": 3, "C*": 3}, "sunlight_absorbed_by_an_opaque_piece_percent": 71, "daylight_through_a_10_nm_film_percent": 56, "width_of_hyperbolic_range_eV": 0.0, "absorption_of_a_small_sphere_in_water_um2_per_um3": {"400 to 700 nm": 9.8, "700 to 1350 nm": 3.0}, "mean_interband_ε2_from_800_to_2500_nm": 2.6}, "structure": {"cell": {"a": 5.829, "b": 3.386, "c": 5.889, "beta": 108.99}, "sites": [["Ca", "1a", 0, 0, 0], ["Y", "1e", 0.5, 0.5, 0], ["Y", "1g", 0.5, 0, 0.5], ["Hf", "1f", 0, 0.5, 0.5], ["N", "2m", 0.2366, 0, 0.7317], ["N", "2n", 0.245, 0.5, 0.2717]], "relaxed_in": "r²SCAN", "starting_structure": "a calculated one from the Alexandria database"}, "ground_state": {"method": "r²SCAN", "program": "dft", "energy_above_hull_meV_per_atom": 95, "magnetic_order": "none"}, "notes_on_the_results": {"notes": ["In this method it is a semimetal, whose few free carriers depend on how the Fermi level is smeared. Their plasma energy comes out about 0.2 eV (0.3 along b, 0.2 at 54° from a and 0.1 at 35° from c), which is too rough to count as a value, and the plasmon gets none either.", "Up to 8 eV, the mean ε₂ of the transitions between bands has a local peak of 6.3 at 1.7 eV. It first reaches 1 at 0.92 eV.", "At 633 nm, depending on the polarisation, the reflectance runs from 27 to 30%, a contrast of 2 points by the unrounded values.", "The absorption of a small sphere of it in water has no strong, clear peak between 0.5 and 5 eV, but rises to 23 μm² per μm³ by 5 eV. The sphere's plasmon needs ε₁ near −3.5 and a small ε₂.", "The remaining notes are on the crystal's structure and ground state.", "The ground state's bands, in r²SCAN, touch or overlap only slightly, and that functional can close a real gap."]}, "run_times": {"this_property": ["r²SCAN single point with independent-particle optics (8 atoms, 560 k-points, 280-point k-mesh for the optics, 94 bands, k·p interpolation between the k-points): 37 s on 4 vCPUs (AMD EPYC)."]}}